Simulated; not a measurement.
{"formula": "La2Si", "space_group": "Pnma", "property": "relaxed structure and formation energy", "method": {"name": "r²SCAN", "program": "dft", "known_error": "On alloys and other crystals with few anions or none in our tests, it missed measured formation enthalpies by 0.05 eV per atom and volumes by 1.5% on average. Its competing phases and elements may have used any of our builds. Put on one zero, their energies agreed within 0.13 meV per atom in nine of ten, but about one magnetic run in fifty ended in another state."}, "notes": ["The hull is built from a list of measured and predicted phases of these elements, in the same method. Most of those were relaxed by a learned potential and then loosely by DFT, which in a few left the potential's cell as it was.", "The states at the Fermi level are averaged over about 0.1 eV.", "A label such as La1 counts that element's sites, in the structure's order.", "The formation energy is relative to double hcp La and diamond Si.", "r²SCAN can give a metal moments that are too large, or that the real one lacks, and can choose the wrong order."], "caution": "Some of these results are doubtful; see the notes after them.", "values": {"formation_energy_eV_per_atom": -0.588, "energy_above_hull_meV_per_atom": 13, "cohesive_energy_eV_per_atom": 4.76, "band_gap_eV": 0.0, "states_at_fermi_level_per_eV_per_atom": 0.53, "unenhanced_sommerfeld_coefficient_mJ_per_K2_per_mol_of_atoms": 1.25, "density_g_per_cm3": 5.59, "volume_Å3_per_atom": 30.28, "magnetic_order": "ferromagnetic", "kind_of_order_is_decided_in_this_method": true, "net_moment_μB_per_formula_unit": 1.79, "dimensions_of_bonding": 3, "is_polar": false, "nearest_neighbours_Å": {"La–Si": 3.08}, "neighbours": {"La1": "5 Si (2 at 3.27, 1 at 3.29 and 2 at 3.54 Å) and 8 La at 3.61 to 4.01 Å", "La2": "4 Si (1 at 3.08, 2 at 3.14 and 1 at 3.25 Å) and 8 La at 3.48 to 4.01 Å", "Si": "9 La at 3.08 to 3.54 Å"}, "lowest_mixture_of_other_formulas": [{"formula": "La5Si3", "space_group": "I4/mcm", "share_of_atoms": 0.889, "formation_energy_eV_per_atom": -0.676, "structure_is_from": "the Materials Project"}, {"formula": "La", "share_of_atoms": 0.111}], "energy_above_that_mixture_meV_per_atom": 13}, "structure": {"cell": {"a": 8.102, "b": 4.608, "c": 9.732}, "sites": [["La", "4c", 0.0389, 0.25, 0.1644], ["La", "4c", 0.1381, 0.25, 0.5684], ["Si", "4c", 0.2439, 0.25, 0.8723]], "relaxed_in": "r²SCAN", "before_relaxation": {"source": "a calculated one from the Alexandria database", "space_group": "Pnma", "cell": {"a": 7.994, "b": 4.515, "c": 9.611}, "sites": [["La", "4c", 0.0316, 0.25, 0.1696], ["La", "4c", 0.134, 0.25, 0.59], ["Si", "4c", 0.2416, 0.25, 0.8922]]}}, "notes_on_the_results": {"notes": ["DFT reaches this structure both by itself and after a learned potential has taken the relaxation's first steps. No distortion of lower symmetry was looked for, except any that an order of spins or orbitals brings, so the crystal may be unstable against one.", "Another structure of this formula, one from Alexandria in space group P-62m, lies 7 meV per atom below the crystal. That structure has a formation energy of −0.595 eV per atom and 29.4 Å³ per atom, and is listed with 9 atoms in its primitive cell. On its own mesh of k-points, that structure's gap is zero in r²SCAN."]}, "run_times": {"relaxation_and_ground_state": ["The learned potential PET-MAD, first guess at the structure, which DFT may not use (12 atoms): 12 s on 4 vCPUs (AMD EPYC).", "r²SCAN single point, 3 runs (12 atoms): from 39 s (120 k-points, light settings) to 54 s (45 k-points, spin-polarised) on 4 vCPUs (Intel Xeon), summing to 2.2 min.", "r²SCAN single point, 20 runs (spin-polarised): from 10 s (12 atoms, 120 k-points, light settings) to 50 s (24 atoms, 72 k-points, light settings) on 16 vCPUs, summing to 9.2 min.", "r²SCAN relaxation, 4 runs (12 atoms, spin-polarised): from 13 s (108 k-points, 3 steps) to 30 s (108 k-points, 6 steps) on 16 vCPUs (AMD EPYC), summing to 93 s.", "r²SCAN single point with band energies (12 atoms, 270 k-points, bands at 142 k-points, spin-polarised): 66 s on 16 vCPUs (AMD EPYC).", "Together these used 3.3 vCPU-hours."]}}